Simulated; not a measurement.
{"formula": "Pb3(B3O7)(NO3)", "space_group": "Pnma", "property": "relaxed structure and ground state", "method": {"name": "r²SCAN+rVV10", "program": "dft", "spin_orbit_shift_from": {"band gap": "r²SCAN+rVV10+SOC", "formation energy": "r²SCAN+rVV10+SOC"}, "in_general": "The crystal is relaxed with density functional theory in a plane-wave PAW code, using r²SCAN+rVV10, with spin. That is r²SCAN, a meta-GGA functional, with the nonlocal rVV10 term for dispersion forces. DFT starts from a learned potential's guess (PET-MAD or PET-OMat) where that lies near the starting structure, and from the starting structure too where the guess goes far. A few collinear magnetic orders are tried wherever a moment survives, and the relaxation keeps the starting symmetry unless such an order lowers it. All this is at 0 K, for perfectly ordered crystals, without zero-point energy, spin–orbit coupling or a Hubbard U."}, "values": {"volume_Å3_per_atom": 13.21, "density_g_per_cm3": 6.12, "formation_energy_eV_per_atom": -1.771, "cohesive_energy_eV_per_atom": 5.39, "band_gap_eV": 3.45, "least_direct_gap_eV": 3.47, "formation_energy_with_spin_orbit_eV_per_atom": -1.72, "band_gap_with_spin_orbit_eV": 3.36, "magnetic_order": "none"}, "structure": {"cell": {"a": 10.262, "b": 7.917, "c": 11.056}, "sites": [["Pb", "4c", 0.2234, 0.25, 0.0346], ["Pb", "8d", 0.081, 0.5179, 0.7685], ["B", "4c", 0.1576, 0.25, 0.3011], ["B", "8d", 0.1215, 0.0971, 0.4949], ["N", "4c", 0.3819, 0.25, 0.5876], ["O", "4c", 0.0508, 0.25, 0.2126], ["O", "4c", 0.1026, 0.25, 0.5546], ["O", "4c", 0.2814, 0.25, 0.2355], ["O", "4c", 0.3631, 0.25, 0.6992], ["O", "8d", 0.1062, 0.6125, 0.0314], ["O", "8d", 0.1194, 0.5469, 0.5615], ["O", "8d", 0.1505, 0.0943, 0.3742]], "relaxed_in": "r²SCAN+rVV10", "starting_structure": "a measured one from the Crystallography Open Database", "before_relaxation": {"space_group": "Pnma", "cell": {"a": 10.348, "b": 7.891, "c": 11.212}, "sites": [["Pb", "4c", 0.2237, 0.25, 0.0362], ["Pb", "8d", 0.0867, 0.5191, 0.7647], ["B", "4c", 0.1539, 0.25, 0.3043], ["B", "8d", 0.1232, 0.0974, 0.4963], ["N", "4c", 0.3838, 0.25, 0.5942], ["O", "4c", 0.0437, 0.25, 0.2223], ["O", "4c", 0.1002, 0.25, 0.5538], ["O", "4c", 0.2734, 0.25, 0.2332], ["O", "4c", 0.3616, 0.25, 0.7012], ["O", "8d", 0.1024, 0.6151, 0.0377], ["O", "8d", 0.1209, 0.5484, 0.561], ["O", "8d", 0.1527, 0.0952, 0.3767]]}}, "measured": ["Measured at an unlisted temperature: a = 10.348 Å, b = 7.891 Å and c = 11.212 Å (Song et al., Inorganic Chemistry, 2013; COD 4335616). The relaxed volume is 1.9% smaller. In the measured cell, the relaxed fractional coordinates put every atom within 0.14 Å of its measured place."], "notes_on_the_results": {"notes": ["Relaxed Pb₃(B₃O₇)(NO₃): space group Pnma, 68 atoms in the primitive cell, 13.21 Å³ per atom, 6.12 g/cm³", "Neighbours: Pb1 has 4 O (3 at 2.30 and 1 at 2.65 Å) [PbO₄, all to one side, with angles of 57, 72, 89 and 112°; 2 more O at 3.11 Å]. Pb2 has 9 O (3 at 2.29 to 2.35 and 6 at 2.92 to 3.18 Å) [1 more O at 3.67 Å]. B1 has 4 O (1 at 1.46, 1 at 1.47 and 2 at 1.48 Å). B2 has 3 O (1 at 1.36, 1 at 1.37 and 1 at 1.39 Å). N has 3 O (1 at 1.25 and 2 at 1.26 Å). O1 has 1 B at 1.47 Å and 3 Pb (2 at 2.29 and 1 at 2.65 Å). O2 has 2 B at 1.39 Å (121° apart). O3 has 1 B at 1.46 Å and 3 Pb (1 at 2.30 and 2 at 2.35 Å). O4 has 1 N at 1.25 Å. O5 has 1 N at 1.26 Å and 1 Pb at 3.01 Å (N–O–Pb 134°). O6 has 1 B at 1.36 Å and 2 Pb at 2.30 and 2.33 Å. O7 has 2 B at 1.37 and 1.48 Å (122° apart) and 1 Pb at 2.92 Å. The shortest Pb–B distance is 3.02 Å, Pb–N 3.35 Å and Pb–Pb 3.67 Å.", "Formation energy: −1.771 eV per atom, from fcc Pb (space group Fm-3m), α-rhombohedral B (space group R-3m), N₂ molecules and O₂ molecules.", "Magnetism: no moments survive from a start with parallel spins.", "Band gap (r²SCAN+rVV10): 3.45 eV, indirect, from Γ to the zone-boundary point k = (0.5, 0, 0.5). The least direct gap is 3.47 eV, at Γ. Here k is in the reciprocal axes of the conventional cell.", "Band gap in r²SCAN+rVV10, with spin–orbit coupling: 3.36 eV, against 3.45 eV without it. With it the gap is direct, or nearly so.", "In r²SCAN+rVV10 the coupling raises the formation energy by 0.051 eV per atom, to −1.720."]}, "run_times": {"this_calculation": ["The learned potential PET-MAD, first guess at the structure, which DFT may not use (68 atoms): 22 s on 4 vCPUs (Intel Xeon).", "r²SCAN+rVV10 single point, 2 runs (68 atoms): 14 s (8 k-points) and 35 s (12 k-points, spin-polarised) on 16 vCPUs (Intel Xeon).", "r²SCAN+rVV10 relaxation, 2 runs (68 atoms): 24 s (54 k-points, 2 steps) and 59 s (12 k-points, 11 steps) on 16 vCPUs.", "r²SCAN+rVV10 single point with band energies, 2 runs (68 atoms, 12 k-points): 33 s (bands at 18 k-points) and 50 s (bands at 48 k-points) on 16 vCPUs (Intel Xeon).", "r²SCAN+rVV10+SOC single point with band energies (68 atoms, 8 k-points, bands at 12 k-points): 2.8 min on 16 vCPUs (Intel Xeon).", "Together these used 1.7 vCPU-hours."]}}